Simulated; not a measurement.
{"formula": "Mn3In2O8", "space_group": "P-1", "property": "band gap", "method": {"name": "HSE06, without phonons or spin–orbit coupling", "program": "dft", "known_error": "In our tests on 44 magnetic insulators of 3d metals, HSE06 missed the measured gap, mostly an edge of absorption, by 0.7 eV on average, and was usually too wide."}, "notes": ["Those differ slightly, which adds to the error of any difference between the runs, and can by itself fail a check.", "The least direct gap is taken within one spin.", "HSE06's band edges were sought on its k-mesh, at points where the ground state's bands lie at or near their edges, and where its own levels pointed to a narrower gap. So a place that symmetry doesn't fix is usually taken from those bands, and is only rough.", "HSE06 can hold up moments and open a false gap in a compound that is really a metal, as many with one d electron or a mixed valence are.", "HSE06 with spin–orbit coupling isn't set up here for magnets.", "Spin–orbit coupling, which is left out, may change this gap.", "Coordinates of k are in the reciprocal axes of the conventional cell.", "The remaining notes are on the crystal's structure and ground state.", "r²SCAN+U can choose the wrong magnetic order, or give one to a crystal that really has none.", "With a U, an order of the d orbitals can distort a crystal far more than it really does."], "caution": "The crystal's structure or ground state is in some doubt; see the notes after the results.", "structure": {"cell": {"a": 4.944, "b": 5.998, "c": 6.004, "alpha": 117.53, "beta": 91.83, "gamma": 106.84}, "sites": [["Mn", "1a", 0, 0, 0], ["Mn", "2i", 0.4992, 0.996, 0.7397], ["In", "2i", 0.1569, 0.4433, 0.7237], ["O", "2i", 0.1081, 0.7658, 0.1042], ["O", "2i", 0.1199, 0.7589, 0.6443], ["O", "2i", 0.4059, 0.203, 0.0974], ["O", "2i", 0.413, 0.2024, 0.6011]], "relaxed_in": "r²SCAN+U (U = 1.7 eV on Mn)", "starting_structure": "a calculated one from the Alexandria database"}, "values": {"band_gap_eV": 0.16, "gap_type": "indirect", "valence_top_at": "zone-boundary point k = (0, 0.5, 0)", "conduction_bottom_at": "near k = (0.21, −0.54, 0.52)", "least_direct_gap_eV": 0.26, "least_direct_gap_at": "zone-boundary point k = (0.5, 0, −0.5)", "band_gap_with_spin_orbit_eV": null, "sizes_of_the_largest_moments_within_atomic_spheres_μB": {"Mn": 3.32}}, "ground_state": {"method": "r²SCAN+U", "program": "dft", "energy_above_hull_meV_per_atom": 59, "band_gap_eV": 0.0, "magnetic_order": "ferrimagnetic", "kind_of_order_is_decided_in_this_method": false}, "notes_on_the_results": {"notes": ["Both edges belong to the majority spin.", "The remaining notes are on the crystal's structure and ground state.", "Started from a learned potential's guess instead, DFT relaxes the crystal into another form, with space group C2/m and 12.04 Å³ per atom, which is 18 meV per atom lower, and which the energy above the hull doesn't count.", "The magnetic order is undecided, since the lowest states are too close to rank with confidence.", "The crystal comes out as a metal with its U, which suits insulators: a U favours moments, and an order of charges or orbitals that would open a gap can be missed.", "Another order lies too close to the ground state for the kind of order to be decided.", "r²SCAN+U can leave a compound of trivalent Mn without a gap, and in another magnetic order, where the real one is an insulating antiferromagnet.", "The search for its ground state included starts in which octahedra of Mn had been given a Jahn–Teller distortion. Other distortions weren't searched for, so the crystal may be unstable against one.", "Its competing phases had fewer starts in their searches, so one with Mn may have a lower state too, which would raise the energy above the hull."]}, "run_times": {"this_property": ["HSE06 single point with band energies, 2 runs (13 atoms, 120 k-points, spin-polarised): 3.1 min (bands at 7 k-points) and 3.3 min (bands at 11 k-points) on 16 vCPUs (Intel Xeon).", "PBEsol+U single point (13 atoms, 3×3×3 k-mesh, spin-polarised): 7 s on 4 vCPUs (Intel Xeon).", "PBEsol+U single point (13 atoms, 3×3×3 k-mesh, spin-polarised): 5 s on 16 vCPUs (Intel Xeon).", "PBEsol+U search for the lowest filling of the orbitals (13 atoms, 3×3×3 k-mesh, spin-polarised, light settings): 32 s on 4 vCPUs (Intel Xeon).", "HSE06 single point with band energies (13 atoms, 120 k-points, bands at 11 k-points, spin-polarised): 12 min on 16 vCPUs (Intel Xeon).", "Together these used 5.1 vCPU-hours."]}}